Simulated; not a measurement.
{"formula": "Ba3Nb2MoO9", "space_group": "P-3m1", "property": "plasma frequency and Fermi velocity", "method": {"name": "r²SCAN+U (U = 2.7 eV on Mo)", "program": "The DFT code and BoltzTraP2 26.3.1", "known_error": "In our tests on 28 metals, its plasma frequencies missed the measured ones by 13% in the median and were mostly too high, most of all in the magnets Fe and FeSn, at 1.7 and 2.6 times the measured."}, "notes": ["BoltzTraP2 interpolated the bands from 724 irreducible k-points. The sums over the Fermi surface are at 300 K, without spin–orbit coupling. The plasma frequency is Drude's, unscreened. All electrons are taken to have one mean free path λ, which isn't calculated. Correlations that make electrons heavier are left out.", "These figures depend on the U, and this method can leave a real Mott insulator metallic.", "These are the figures of the magnetic order that is given, and can change much with that order.", "The remaining notes are on the crystal's structure and ground state.", "r²SCAN+U can choose the wrong magnetic order, or give one to a crystal that really has none."], "caution": "The crystal's structure or ground state is in some doubt; see the notes after the results.", "structure": {"cell": {"a": 5.81, "c": 7.125}, "sites": [["Ba", "1a", 0, 0, 0], ["Ba", "2d", "1/3", "2/3", 0.3366], ["Nb", "2d", "1/3", "2/3", 0.8311], ["Mo", "1b", 0, 0, 0.5], ["O", "3e", 0.5, 0, 0], ["O", "6i", 0.1707, 0.8293, 0.6736]], "relaxed_in": "r²SCAN+U (U = 2.7 eV on Mo)", "starting_structure": "a calculated one from the Alexandria database"}, "values": {"plasma_frequency_eV": 2.33, "rms_fermi_velocity_1e5_m_per_s": 4.34, "resistivity_times_mean_free_path_1e-16_ohm_m2": 41.6, "lowest_plasma_frequency_eV": 2.02, "highest_plasma_frequency_eV": 2.47, "resistivity_times_mean_free_path_along_best_axis_1e-16_ohm_m2": 38.2, "resistivity_times_mean_free_path_along_worst_axis_1e-16_ohm_m2": 50.4, "spin_polarisation_of_current_percent": -100}, "ground_state": {"method": "r²SCAN+U", "program": "dft", "energy_above_hull_meV_per_atom": 25, "magnetic_order": "ferromagnetic"}, "notes_on_the_results": {"notes": ["The plasma frequency is 2.47 eV in the ab plane and 2.02 along c, with a root mean square of 2.33.", "The resistivity times λ is 38.2 × 10⁻¹⁶ Ω m² in the ab plane and 50.4 along c, with a harmonic mean of 41.6.", "The mean plasma frequency is 0.00 eV for the majority spin and 2.33 eV for the minority spin, which add in squares. In these sums the two spins have 0.00 and 0.15 states per eV and atom. With one relaxation time, the current's spin polarisation is 100%, in favour of the minority spin.", "The remaining notes are on the crystal's structure and ground state.", "The lowest calculated mixture of competing phases rests on the fitted energy of Mo, with which that metal's compounds are usually off by 0.1 eV for each of its atoms, and seldom by over 0.3. Alloys and other metal-rich compounds of Mo are left out in r²SCAN+U, and one of them might lower the mixture.", "The Mo ions lie on a symmetry axis and, by a rough count from the net moment, may have their d level partly filled. Uniform strains that split it led to no clearly lower state, but no run started from a Jahn–Teller distortion that alternates from ion to ion. So r²SCAN+U could have missed a gap that needs such a distortion, or an order of the orbitals or charges.", "The ground state's Fermi level lies about 0.7 eV above a gap of about 0.9 eV, with 1 electron between them for every 15 atoms.", "The crystal comes out as a metal with its U, which suits insulators: a U favours moments, and an order of charges or orbitals that would open a gap can be missed."]}, "run_times": {"this_property": ["r²SCAN+U single point with band energies, 8 runs (15 atoms, 525 k-points, spin-polarised): from 12 s (bands at 55 k-points) to 45 s (bands at 306 k-points) on 16 vCPUs (AMD EPYC), summing to 4.3 min.", "BoltzTraP2, band interpolation and Boltzmann transport, 4 runs (15 atoms, 6 bands): from 3 s (55 irreducible k-points) to 8 s (724 irreducible k-points) on 4 vCPUs (AMD EPYC), summing to 18 s.", "Together these used 71 vCPU-minutes."]}}